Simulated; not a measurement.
{"material": "amorphous Ba₀.₆Si₀.₄O₁.₄ on Ge₇Sn", "family": "amorphous insulators on silicon, germanium and other cubic channels", "design": {"channel": "Ge7Sn", "host": "Ba", "guest": "Si", "share": 0.4, "nitrogen": 0}, "what": "one periodic stack of amorphous Ba₀.₆Si₀.₄O₁.₄ and Ge₇Sn(001), with two interfaces", "formula": "Ba33Sn12Ge76O93Si22", "method": "A stack is periodic, with two abrupt interfaces on Ge₇Sn(001), and has no native oxide, interlayer, hydrogen or fixed charge. The insulator has just enough extra anions to take the electrons of the faces' cut bonds. The channel is an unstrained, ordered cell of eight atoms, and not a random alloy. The insulator was melted and quenched between the faces by the learned potential PET-MAD, with every mass set to 25 u, under restraints that keep the channel whole, its back bonds free of anions, the anions apart and the film unpolarised. Then r²SCAN relaxed it for up to about eight steps at one k-point, with the channel's inner planes held, and lined up the two sides by the potentials at their atoms. The insulator's edges are medians over 6 cells of the glass alone, which PET-MAD quenched and r²SCAN relaxed. They are from PBE0 with 1/ε∞ of exact exchange, in one snapshot of PET-MAD's zero-point and 300 K vibrations. The channel's edges are HSE06's at r²SCAN's lattice, with the valence edge raised as spin–orbit coupling raises r²SCAN's. The code is our DFT code, but for the channel's lattice and spin–orbit shift and the glass's ε∞, which are VASP's.", "check_against_measurements": {"summary": "This method failed its check, against internal photoemission from one group on 12 channels and photoemission from seven groups on silicon. Between channels, a change in the insulator's conduction edge over the channel's valence edge was 0.68 eV off (root mean square), where 0.5 was allowed and predicting no change gives 0.70. A change of insulator was 0.69 eV off for electrons, against 0.64, and 0.87 for holes, against 0.92. Without silica, both were about twice as far off as predicting no change. Against internal photoemission, the conduction edges of insulators other than silica lay 0.5 eV too low on silicon, on average, and 0.5 eV too high on germanium. Barriers for holes were 0.7 eV too high on average, and Al₂O₃'s and HfO₂'s on silicon 0.9 to 2.3 eV too high. Nine of the alloy channels weren't compared, SiGe among them. The channel's gap, which the barrier for electrons subtracts, is unchecked, as are the density, the permittivity and the bonds.", "properties": {}}, "caveats": ["The potential feels no long-range field, and it sets where the ions near the interface end up, and so the interface's dipole. Melting eight pairs again in r²SCAN moved their mean barriers by up to 0.7 eV, and the standard errors leave that out.", "A stack has a gap if r²SCAN gives it over 0.3 eV at its one k-point. The others are averaged in, and the mean is unsound if they are the majority.", "By our own rule, a cell is partly crystallised if its cations' strongest Bragg peak is over half a perfect crystal's. Glassy ones have 0.15 to 0.4 of it, and some lie between.", "The hybrid's gaps of these glasses can miss those of real films by about 2 eV either way. Silica's is 9.9 eV against a measured 8.9 (Afanas'ev and Stesmans, 2000)."], "caution": "Some of these results are doubtful; see the notes after them.", "this_stack": {"electron_barrier_ev": 3.411, "hole_barrier_ev": 2.85, "r2scan_gap_at_one_k_point_ev": 0.239}, "mean_of_all_stacks": {"electron_barrier_ev": 3.412, "hole_barrier_ev": 2.848, "percent_with_a_gap": 70.0}, "partly_crystallised": false, "strongest_bragg_peak_of_the_cations": 0.139, "mean_atom_of_the_channel_faces": {"bonds_to_insulator_anions": 2.125, "bonds_to_insulator_cations": 0.0, "bonds_along_the_face": 0.0, "share_with_under_four_bonds": 0.0}, "largest_force_left_ev_angstrom": 0.087, "quench_ps": 13.8, "structure_from_learned_potential": {"lattice_angstrom": [[11.592, 0.0, 0.0], [0.0, 11.592, 0.0], [0.0, 0.0, 37.149]], "sites_fractional": [["Ge", 0.016, 0.0067, 0.3889], ["Ge", 0.2154, 0.2287, 0.3966], ["Ge", 0.9932, 0.4695, 0.3937], ["Ge", 0.2876, 0.7745, 0.404], ["Ge", 0.4982, 0.9737, 0.3929], ["Ge", 0.7482, 0.3174, 0.4028], ["Ge", 0.5644, 0.5204, 0.4099], ["Ge", 0.7284, 0.7473, 0.3914], ["Ge", 0.124, 0.3656, 0.352], ["Sn", 0.3762, 0.1278, 0.3575], ["Ge", 0.1421, 0.8687, 0.3561], ["Sn", 0.3891, 0.6093, 0.3612], ["Ge", 0.6179, 0.3893, 0.3529], ["Sn", 0.8502, 0.136, 0.3576], ["Ge", 0.6215, 0.8721, 0.349], ["Sn", 0.8778, 0.6209, 0.3548], ["Ge", 0.9956, 0.2458, 0.3135], ["Ge", 0.2505, 0.9981, 0.314], ["Ge", 0.0089, 0.7546, 0.3149], ["Ge", 0.2487, 0.4977, 0.3153], ["Ge", 0.503, 0.2543, 0.3143], ["Ge", 0.7484, 0.9975, 0.3124], ["Ge", 0.4952, 0.7441, 0.3134], ["Ge", 0.7477, 0.4991, 0.3122], ["Ge", 0.125, 0.125, 0.2743], ["Ge", 0.375, 0.375, 0.2743], ["Ge", 0.125, 0.625, 0.2743], ["Ge", 0.375, 0.875, 0.2743], ["Ge", 0.625, 0.125, 0.2743], ["Ge", 0.875, 0.375, 0.2743], ["Ge", 0.625, 0.625, 0.2743], ["Ge", 0.875, 0.875, 0.2743], ["Ge", 0.0041, 0.9959, 0.2366], ["Ge", 0.2459, 0.2541, 0.2366], ["Ge", 0.0041, 0.4959, 0.2366], ["Ge", 0.2459, 0.7541, 0.2366], ["Ge", 0.5041, 0.9959, 0.2366], ["Ge", 0.7459, 0.2541, 0.2366], ["Ge", 0.5041, 0.4959, 0.2366], ["Ge", 0.7459, 0.7541, 0.2366], ["Ge", 0.125, 0.375, 0.1963], ["Sn", 0.375, 0.125, 0.1963], ["Ge", 0.125, 0.875, 0.1963], ["Sn", 0.375, 0.625, 0.1963], ["Ge", 0.625, 0.375, 0.1963], ["Sn", 0.875, 0.125, 0.1963], ["Ge", 0.625, 0.875, 0.1963], ["Sn", 0.875, 0.625, 0.1963], ["Ge", 0.0041, 0.2541, 0.156], ["Ge", 0.2459, 0.9959, 0.156], ["Ge", 0.0041, 0.7541, 0.156], ["Ge", 0.2459, 0.4959, 0.156], ["Ge", 0.5041, 0.2541, 0.156], ["Ge", 0.7459, 0.9959, 0.156], ["Ge", 0.5041, 0.7541, 0.156], ["Ge", 0.7459, 0.4959, 0.156], ["Ge", 0.125, 0.125, 0.1183], ["Ge", 0.375, 0.375, 0.1183], ["Ge", 0.125, 0.625, 0.1183], ["Ge", 0.375, 0.875, 0.1183], ["Ge", 0.625, 0.125, 0.1183], ["Ge", 0.875, 0.375, 0.1183], ["Ge", 0.625, 0.625, 0.1183], ["Ge", 0.875, 0.875, 0.1183], ["Ge", 0.0028, 0.9968, 0.0794], ["Ge", 0.2544, 0.2499, 0.0819], ["Ge", 0.0018, 0.4973, 0.0804], ["Ge", 0.2474, 0.7586, 0.0782], ["Ge", 0.5035, 0.9945, 0.0792], ["Ge", 0.7474, 0.2574, 0.0794], ["Ge", 0.4984, 0.5026, 0.0803], ["Ge", 0.7472, 0.755, 0.079], ["Ge", 0.1398, 0.3799, 0.0457], ["Sn", 0.38, 0.1284, 0.0382], ["Ge", 0.1257, 0.8828, 0.0377], ["Sn", 0.3828, 0.635, 0.0361], ["Ge", 0.6215, 0.3853, 0.0421], ["Sn", 0.8856, 0.1358, 0.0384], ["Ge", 0.6285, 0.8785, 0.0378], ["Sn", 0.8757, 0.626, 0.038], ["Ge", 0.0514, 0.2507, 0.0032], ["Ge", 0.2314, 0.0215, 0.9969], ["Ge", 0.0241, 0.7379, 0.9987], ["Ge", 0.2323, 0.5091, 0.0015], ["Ge", 0.5216, 0.2572, 0.9996], ["Ge", 0.7283, 0.0279, 0.0005], ["Ge", 0.5376, 0.7401, 0.9925], ["Ge", 0.7254, 0.5119, 0.9999], ["O", 0.9102, 0.8417, 0.492], ["O", 0.1716, 0.5411, 0.813], ["O", 0.5205, 0.4763, 0.5564], ["Ba", 0.0015, 0.2308, 0.4621], ["Ba", 0.3934, 0.0086, 0.8375], ["O", 0.9286, 0.2315, 0.8228], ["Si", 0.862, 0.8012, 0.8264], ["Si", 0.8191, 0.4586, 0.5941], ["O", 0.7179, 0.216, 0.4393], ["O", 0.6423, 0.4096, 0.7036], ["Ba", 0.1404, 0.3237, 0.7915], ["O", 0.9796, 0.771, 0.6557], ["Ba", 0.1062, 0.446, 0.6068], ["O", 0.6554, 0.6096, 0.5162], ["Si", 0.3164, 0.9676, 0.5829], ["O", 0.7626, 0.8641, 0.8024], ["Ba", 0.8382, 0.2295, 0.9412], ["O", 0.2183, 0.0988, 0.794], ["Si", 0.6694, 0.0945, 0.4561], ["O", 0.5188, 0.1459, 0.8667], ["O", 0.5618, 0.6781, 0.8938], ["O", 0.8748, 0.498, 0.6309], ["O", 0.9155, 0.3422, 0.761], ["O", 0.475, 0.503, 0.4475], ["O", 0.4963, 0.8051, 0.9498], ["Si", 0.369, 0.3064, 0.7282], ["O", 0.89, 0.4468, 0.8423], ["O", 0.8768, 0.1132, 0.763], ["Si", 0.9395, 0.3796, 0.5282], ["O", 0.7899, 0.5689, 0.7207], ["O", 0.632, 0.1479, 0.9886], ["O", 0.7623, 0.9933, 0.9563], ["O", 0.7142, 0.5464, 0.584], ["O", 0.5365, 0.8616, 0.5315], ["O", 0.9548, 0.7918, 0.7282], ["Ba", 0.5255, 0.3237, 0.8182], ["O", 0.6825, 0.2002, 0.6812], ["Ba", 0.202, 0.7906, 0.6625], ["O", 0.4054, 0.0773, 0.5803], ["O", 0.4818, 0.2931, 0.9559], ["O", 0.5935, 0.9042, 0.8909], ["O", 0.4893, 0.2508, 0.7132], ["O", 0.9899, 0.7922, 0.8085], ["O", 0.3749, 0.3653, 0.7669], ["O", 0.004, 0.3129, 0.8879], ["O", 0.6301, 0.8913, 0.5958], ["Si", 0.9435, 0.8568, 0.6885], ["O", 0.5842, 0.0214, 0.4303], ["Ba", 0.6441, 0.0862, 0.7408], ["O", 0.219, 0.5546, 0.661], ["O", 0.5804, 0.5828, 0.7506], ["O", 0.9718, 0.2314, 0.6173], ["Si", 0.8764, 0.2174, 0.5863], ["Ba", 0.9659, 0.5903, 0.7629], ["O", 0.7603, 0.4271, 0.963], ["Ba", 0.2413, 0.4799, 0.4666], ["O", 0.7178, 0.2356, 0.7926], ["Si", 0.9011, 0.3131, 0.8584], ["O", 0.2603, 0.4704, 0.9575], ["Ba", 0.7668, 0.72, 0.6381], ["Ba", 0.1277, 0.125, 0.6547], ["O", 0.3771, 0.3537, 0.5191], ["Ba", 0.5043, 0.0679, 0.9304], ["O", 0.0391, 0.9629, 0.6904], ["Ba", 0.344, 0.5851, 0.7564], ["Ba", 0.7298, 0.0576, 0.8465], ["O", 0.8158, 0.6608, 0.8284], ["O", 0.9858, 0.9544, 0.4352], ["O", 0.3979, 0.8495, 0.5906], ["Si", 0.6111, 0.584, 0.5561], ["Si", 0.3777, 0.4698, 0.5441], ["Ba", 0.1444, 0.8217, 0.5037], ["Ba", 0.5629, 0.6837, 0.8195], ["Si", 0.6519, 0.5481, 0.7143], ["O", 0.2477, 0.7427, 0.4489], ["O", 0.5484, 0.6869, 0.5789], ["O", 0.6358, 0.6266, 0.9779], ["O", 0.3478, 0.584, 0.5201], ["Ba", 0.7412, 0.9594, 0.5362], ["O", 0.063, 0.3966, 0.5102], ["Ba", 0.7181, 0.7882, 0.7372], ["Ba", 0.0384, 0.9695, 0.7618], ["O", 0.8655, 0.8643, 0.8652], ["O", 0.8009, 0.8096, 0.4305], ["O", 0.036, 0.5241, 0.4352], ["Ba", 0.7877, 0.793, 0.9224], ["Si", 0.3144, 0.0996, 0.7622], ["O", 0.1104, 0.3549, 0.6725], ["O", 0.1079, 0.1183, 0.4069], ["Ba", 0.4801, 0.7208, 0.4795], ["O", 0.6302, 0.6641, 0.4195], ["O", 0.7861, 0.014, 0.4644], ["Si", 0.1899, 0.4544, 0.6904], ["O", 0.0206, 0.333, 0.9651], ["Ba", 0.6068, 0.368, 0.4932], ["O", 0.8995, 0.3488, 0.41], ["Ba", 0.4434, 0.5231, 0.6367], ["Si", 0.8714, 0.9022, 0.4549], ["Si", 0.5079, 0.8006, 0.903], ["O", 0.4412, 0.1205, 0.7791], ["O", 0.8075, 0.8932, 0.6844], ["O", 0.2233, 0.2753, 0.4412], ["O", 0.2038, 0.5871, 0.8822], ["O", 0.2278, 0.9719, 0.6163], ["Si", 0.585, 0.2991, 0.6834], ["O", 0.1431, 0.4963, 0.7293], ["Si", 0.3869, 0.8604, 0.747], ["Ba", 0.3828, 0.1305, 0.5152], ["O", 0.3243, 0.3993, 0.6981], ["Ba", 0.5969, 0.4732, 0.914], ["O", 0.3793, 0.8281, 0.8874], ["O", 0.2858, 0.9641, 0.9575], ["O", 0.5225, 0.8929, 0.7463], ["O", 0.2758, 0.1989, 0.7317], ["Ba", 0.8763, 0.359, 0.6889], ["O", 0.5275, 0.3244, 0.6455], ["O", 0.4064, 0.8742, 0.417], ["O", 0.2689, 0.375, 0.8557], ["O", 0.3085, 0.4636, 0.5816], ["O", 0.2548, 0.9543, 0.5428], ["O", 0.0004, 0.7621, 0.953], ["O", 0.8136, 0.5761, 0.8956], ["O", 0.1437, 0.1434, 0.9819], ["Ba", 0.8391, 0.59, 0.4688], ["O", 0.6095, 0.1245, 0.494], ["O", 0.6955, 0.4444, 0.4288], ["O", 0.6643, 0.4986, 0.8461], ["O", 0.8357, 0.3891, 0.4997], ["O", 0.9187, 0.4724, 0.5619], ["O", 0.3053, 0.9782, 0.7401], ["Ba", 0.6032, 0.1192, 0.6167], ["O", 0.8024, 0.1017, 0.5834], ["O", 0.1266, 0.6207, 0.9909], ["Ba", 0.01, 0.5223, 0.9228], ["Ba", 0.2187, 0.2975, 0.9181], ["O", 0.7772, 0.3238, 0.5922], ["Si", 0.7932, 0.5449, 0.8536], ["O", 0.3829, 0.5674, 0.8343], ["O", 0.6102, 0.6229, 0.6796], ["Ba", 0.2525, 0.7403, 0.9374], ["Si", 0.8552, 0.2364, 0.7823], ["O", 0.7843, 0.2652, 0.8774], ["O", 0.3554, 0.8129, 0.7884], ["Si", 0.2598, 0.5124, 0.8476], ["Ba", 0.1928, 0.7566, 0.8336], ["O", 0.9356, 0.2488, 0.5465], ["Si", 0.5271, 0.829, 0.5737], ["O", 0.3402, 0.7701, 0.7175]]}, "structure_after_r2scan": {"lattice_angstrom": [[11.592, 0.0, 0.0], [0.0, 11.592, 0.0], [0.0, 0.0, 37.149]], "sites_fractional": [["Ge", 0.0128, 0.0021, 0.3851], ["Ge", 0.2077, 0.2276, 0.3929], ["Ge", 0.9901, 0.4708, 0.392], ["Ge", 0.2813, 0.7751, 0.3992], ["Ge", 0.495, 0.9719, 0.389], ["Ge", 0.7474, 0.3176, 0.3989], ["Ge", 0.561, 0.5143, 0.4039], ["Ge", 0.7216, 0.7469, 0.3877], ["Ge", 0.1193, 0.3666, 0.3499], ["Sn", 0.3752, 0.1304, 0.3564], ["Ge", 0.1413, 0.871, 0.3536], ["Sn", 0.3841, 0.6089, 0.3607], ["Ge", 0.6223, 0.3881, 0.3504], ["Sn", 0.8458, 0.1294, 0.3577], ["Ge", 0.6169, 0.8708, 0.3459], ["Sn", 0.8766, 0.623, 0.3538], ["Ge", 0.9911, 0.2424, 0.313], ["Ge", 0.2511, 0.9994, 0.3126], ["Ge", 0.0091, 0.755, 0.3135], ["Ge", 0.2475, 0.4977, 0.3141], ["Ge", 0.5035, 0.255, 0.3129], ["Ge", 0.7469, 0.9961, 0.311], ["Ge", 0.4905, 0.7404, 0.312], ["Ge", 0.749, 0.5001, 0.3108], ["Ge", 0.125, 0.125, 0.2743], ["Ge", 0.375, 0.375, 0.2743], ["Ge", 0.125, 0.625, 0.2743], ["Ge", 0.375, 0.875, 0.2743], ["Ge", 0.625, 0.125, 0.2743], ["Ge", 0.875, 0.375, 0.2743], ["Ge", 0.625, 0.625, 0.2743], ["Ge", 0.875, 0.875, 0.2743], ["Ge", 0.0041, 0.9959, 0.2366], ["Ge", 0.2459, 0.2541, 0.2366], ["Ge", 0.0041, 0.4959, 0.2366], ["Ge", 0.2459, 0.7541, 0.2366], ["Ge", 0.5041, 0.9959, 0.2366], ["Ge", 0.7459, 0.2541, 0.2366], ["Ge", 0.5041, 0.4959, 0.2366], ["Ge", 0.7459, 0.7541, 0.2366], ["Ge", 0.125, 0.375, 0.1963], ["Sn", 0.375, 0.125, 0.1963], ["Ge", 0.125, 0.875, 0.1963], ["Sn", 0.375, 0.625, 0.1963], ["Ge", 0.625, 0.375, 0.1963], ["Sn", 0.875, 0.125, 0.1963], ["Ge", 0.625, 0.875, 0.1963], ["Sn", 0.875, 0.625, 0.1963], ["Ge", 0.0041, 0.2541, 0.156], ["Ge", 0.2459, 0.9959, 0.156], ["Ge", 0.0041, 0.7541, 0.156], ["Ge", 0.2459, 0.4959, 0.156], ["Ge", 0.5041, 0.2541, 0.156], ["Ge", 0.7459, 0.9959, 0.156], ["Ge", 0.5041, 0.7541, 0.156], ["Ge", 0.7459, 0.4959, 0.156], ["Ge", 0.125, 0.125, 0.1183], ["Ge", 0.375, 0.375, 0.1183], ["Ge", 0.125, 0.625, 0.1183], ["Ge", 0.375, 0.875, 0.1183], ["Ge", 0.625, 0.125, 0.1183], ["Ge", 0.875, 0.375, 0.1183], ["Ge", 0.625, 0.625, 0.1183], ["Ge", 0.875, 0.875, 0.1183], ["Ge", 0.0038, 0.9949, 0.0797], ["Ge", 0.2535, 0.2501, 0.0816], ["Ge", 0.0018, 0.4969, 0.0808], ["Ge", 0.2483, 0.756, 0.0781], ["Ge", 0.5018, 0.9952, 0.079], ["Ge", 0.7484, 0.2562, 0.0804], ["Ge", 0.4996, 0.5003, 0.0805], ["Ge", 0.746, 0.7555, 0.0796], ["Ge", 0.1342, 0.3768, 0.0454], ["Sn", 0.3779, 0.1279, 0.0371], ["Ge", 0.1258, 0.8795, 0.0376], ["Sn", 0.3779, 0.6258, 0.0355], ["Ge", 0.6255, 0.3831, 0.0428], ["Sn", 0.8821, 0.1318, 0.0393], ["Ge", 0.6262, 0.8761, 0.0381], ["Sn", 0.8746, 0.626, 0.0387], ["Ge", 0.0431, 0.2465, 0.0035], ["Ge", 0.227, 0.0197, 0.9963], ["Ge", 0.0222, 0.7353, 0.9985], ["Ge", 0.2255, 0.5023, 0.0001], ["Ge", 0.5278, 0.2537, 0.0007], ["Ge", 0.7292, 0.0224, 0.001], ["Ge", 0.5328, 0.7347, 0.9946], ["Ge", 0.7261, 0.5119, 0.0002], ["O", 0.8986, 0.8429, 0.4884], ["O", 0.1621, 0.5431, 0.8117], ["O", 0.5141, 0.4613, 0.5539], ["Ba", 0.9895, 0.2223, 0.4579], ["Ba", 0.362, 0.0043, 0.8412], ["O", 0.9018, 0.2273, 0.8233], ["Si", 0.8358, 0.7981, 0.8241], ["Si", 0.8094, 0.4484, 0.5906], ["O", 0.7035, 0.2187, 0.4349], ["O", 0.6037, 0.4044, 0.702], ["Ba", 0.1125, 0.3223, 0.7931], ["O", 0.9564, 0.7624, 0.6533], ["Ba", 0.0945, 0.4238, 0.6041], ["O", 0.6422, 0.5965, 0.5115], ["Si", 0.3044, 0.953, 0.5813], ["O", 0.7315, 0.8577, 0.8012], ["Ba", 0.8226, 0.2239, 0.9421], ["O", 0.1871, 0.0968, 0.7975], ["Si", 0.6654, 0.0937, 0.4516], ["O", 0.4891, 0.1405, 0.8685], ["O", 0.5621, 0.6843, 0.8946], ["O", 0.8631, 0.4876, 0.6277], ["O", 0.8861, 0.3403, 0.7615], ["O", 0.471, 0.4928, 0.4411], ["O", 0.481, 0.7943, 0.9524], ["Si", 0.3439, 0.2943, 0.7292], ["O", 0.8706, 0.4426, 0.8419], ["O", 0.8473, 0.1114, 0.7633], ["Si", 0.9259, 0.3669, 0.5239], ["O", 0.7636, 0.5591, 0.7149], ["O", 0.6313, 0.1399, 0.9879], ["O", 0.7748, 0.9908, 0.9578], ["O", 0.7087, 0.5391, 0.5789], ["O", 0.5237, 0.854, 0.527], ["O", 0.9235, 0.787, 0.7253], ["Ba", 0.4981, 0.3239, 0.8218], ["O", 0.6634, 0.1931, 0.6846], ["Ba", 0.1768, 0.7734, 0.6613], ["O", 0.3968, 0.0603, 0.5808], ["O", 0.4936, 0.2968, 0.9573], ["O", 0.5877, 0.9109, 0.8984], ["O", 0.4615, 0.2355, 0.7132], ["O", 0.9613, 0.7907, 0.8043], ["O", 0.355, 0.3573, 0.7671], ["O", 0.9799, 0.3065, 0.8883], ["O", 0.6185, 0.8773, 0.5912], ["Si", 0.9152, 0.8494, 0.6853], ["O", 0.5851, 0.0156, 0.4258], ["Ba", 0.6131, 0.0837, 0.7451], ["O", 0.1994, 0.5373, 0.6587], ["O", 0.5589, 0.5854, 0.7475], ["O", 0.9637, 0.2198, 0.6087], ["Si", 0.8574, 0.207, 0.5814], ["Ba", 0.9365, 0.5877, 0.7594], ["O", 0.7667, 0.4364, 0.962], ["Ba", 0.2325, 0.471, 0.4645], ["O", 0.6903, 0.2343, 0.7942], ["Si", 0.8765, 0.31, 0.859], ["O", 0.247, 0.4592, 0.9562], ["Ba", 0.7449, 0.7048, 0.6352], ["Ba", 0.1037, 0.1099, 0.65], ["O", 0.372, 0.3411, 0.5152], ["Ba", 0.4805, 0.071, 0.9332], ["O", 0.0081, 0.9576, 0.6874], ["Ba", 0.3226, 0.5754, 0.7558], ["Ba", 0.7048, 0.0554, 0.8489], ["O", 0.7964, 0.6563, 0.8266], ["O", 0.9846, 0.9436, 0.4311], ["O", 0.3853, 0.8335, 0.5859], ["Si", 0.6011, 0.5717, 0.5519], ["Si", 0.3724, 0.4558, 0.5408], ["Ba", 0.1312, 0.8338, 0.4958], ["Ba", 0.5396, 0.68, 0.8217], ["Si", 0.6239, 0.5428, 0.7109], ["O", 0.2409, 0.7445, 0.444], ["O", 0.5371, 0.6752, 0.5736], ["O", 0.6334, 0.6253, 0.9791], ["O", 0.3481, 0.5696, 0.5161], ["Ba", 0.7271, 0.9564, 0.5321], ["O", 0.0529, 0.3743, 0.5073], ["Ba", 0.6844, 0.7853, 0.7344], ["Ba", 0.0087, 0.9671, 0.7588], ["O", 0.8451, 0.8617, 0.8626], ["O", 0.7886, 0.8128, 0.427], ["O", 0.0292, 0.5262, 0.4336], ["Ba", 0.7819, 0.7928, 0.9228], ["Si", 0.2834, 0.0925, 0.766], ["O", 0.0869, 0.3404, 0.6711], ["O", 0.1034, 0.1145, 0.4026], ["Ba", 0.4694, 0.7099, 0.4752], ["O", 0.6217, 0.6608, 0.4135], ["O", 0.7883, 0.021, 0.4586], ["Si", 0.166, 0.4406, 0.6891], ["O", 0.0087, 0.3224, 0.9646], ["Ba", 0.5972, 0.3634, 0.4876], ["O", 0.8994, 0.3462, 0.4061], ["Ba", 0.4254, 0.4995, 0.6342], ["Si", 0.8649, 0.9024, 0.4507], ["Si", 0.5031, 0.8024, 0.9062], ["O", 0.4114, 0.111, 0.782], ["O", 0.7786, 0.8819, 0.6795], ["O", 0.2122, 0.2728, 0.4374], ["O", 0.1914, 0.5912, 0.8805], ["O", 0.2151, 0.9532, 0.6146], ["Si", 0.5588, 0.2849, 0.6837], ["O", 0.1158, 0.489, 0.7269], ["Si", 0.3563, 0.8534, 0.7484], ["Ba", 0.3839, 0.1186, 0.5166], ["O", 0.2985, 0.3847, 0.6984], ["Ba", 0.5899, 0.4759, 0.9157], ["O", 0.3769, 0.8263, 0.8886], ["O", 0.2749, 0.967, 0.9553], ["O", 0.4895, 0.8906, 0.7428], ["O", 0.2488, 0.1894, 0.7344], ["Ba", 0.851, 0.3543, 0.6891], ["O", 0.5046, 0.2985, 0.6447], ["O", 0.3993, 0.8749, 0.4119], ["O", 0.2347, 0.3712, 0.8555], ["O", 0.2981, 0.4497, 0.5773], ["O", 0.243, 0.9498, 0.5408], ["O", 0.9958, 0.7566, 0.9527], ["O", 0.8021, 0.5778, 0.8946], ["O", 0.1363, 0.14, 0.9826], ["Ba", 0.8278, 0.5902, 0.4652], ["O", 0.6061, 0.1177, 0.4899], ["O", 0.6963, 0.4465, 0.4242], ["O", 0.6467, 0.4971, 0.847], ["O", 0.8277, 0.3899, 0.4942], ["O", 0.9108, 0.4563, 0.5587], ["O", 0.2692, 0.9689, 0.7451], ["Ba", 0.5932, 0.0879, 0.6212], ["O", 0.7811, 0.0923, 0.5818], ["O", 0.1226, 0.6167, 0.99], ["Ba", 0.9864, 0.5157, 0.9266], ["Ba", 0.192, 0.287, 0.9169], ["O", 0.7634, 0.3155, 0.5892], ["Si", 0.7762, 0.5433, 0.8532], ["O", 0.3753, 0.5428, 0.8357], ["O", 0.5808, 0.6142, 0.6756], ["Ba", 0.2437, 0.7335, 0.936], ["Si", 0.8271, 0.2341, 0.7832], ["O", 0.7594, 0.265, 0.8784], ["O", 0.3384, 0.801, 0.7899], ["Si", 0.2439, 0.5089, 0.8474], ["Ba", 0.1597, 0.7533, 0.8315], ["O", 0.9045, 0.2337, 0.5396], ["Si", 0.5148, 0.8167, 0.569], ["O", 0.3024, 0.7647, 0.7193]]}, "definitions": "The barrier for holes is the channel's valence edge less the insulator's, and that for electrons is the insulator's conduction edge less the channel's. By our own rule, the glass's valence edge passes over one filled level for every 20 anions, which in oxides usually puts it 0.2 to 0.7 eV under the highest, and with nitrogen can put it further. Its conduction edge passes over up to as many empty levels that are spread over fewer than ten atoms.", "notes_on_the_results": {"caveats": ["The channel has next to no gap in this calculation, and any that the real one has would lower the barrier for electrons."]}, "run_times": ["r²SCAN and HSE06 on the channel's crystal in our DFT code (8 atoms): 55 s on 16 vCPUs (Intel Xeon).", "melt, quench and vibrations of the glass with PET-MAD, 6 runs (101 atoms): 2,441 to 2,555 s each on 4 vCPUs (AMD EPYC).", "r²SCAN relaxation of the glass in our DFT code, 6 runs (101 atoms): 226 to 687 s each on 16 vCPUs (AMD EPYC, Intel Xeon).", "levels of the glass in our DFT code, once with HSE06 and twice with dielectric-dependent PBE0, 6 runs (101 atoms): 217 to 261 s each on 16 vCPUs (AMD EPYC).", "melt and quench of the insulator on the channel with PET-MAD, 10 runs (236 atoms): 516 to 1,487 s each on 16 vCPUs (AMD EPYC, Intel Xeon).", "r²SCAN relaxation of the stack in our DFT code, 10 runs (236 atoms): 444 to 977 s each on 16 vCPUs (AMD EPYC, Intel Xeon)."]}